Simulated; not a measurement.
{"series": "A molecule breaks one of a surface atom's bonds (the etchant: HCl; the proton's relay: none; the surface: Si₀.₅Ge₀.₅(100)-(2×1), with one Cl on each dimer atom; the site: 5; the atom's end groups: Cl₂; the atom's bonds to the solid: 2; the earlier steps: 1 × HCl; the kind of bond: one to the solid)", "what_changes": "the bond", "about": "These values are gathered from the members' own records, and the series may have further members that aren't given here. A pair of members is compared in the methods that have both. The methods disagree on it if two put it in opposite orders, each by more than any stated margin, and it's otherwise too close to tell if one is within that margin. Signs are counted likewise. A percentage is null where the mean size is within the margin. Agreement between methods doesn't show that they're right.", "quantities": [{"quantity": "the barrier from the lowest earlier minimum on the surface to the saddle, in eV", "methods_and_checks": ["Plane-wave PAW DFT on slabs in VASP 6.6.1, with no zero-point terms. A learned potential proposed the structures, r²SCAN+rVV10 converged them, and any other method is a single point on those. Where 17 saddles from the same search were set against experiments, mostly for small molecules on silicon and metals, r²SCAN+rVV10's energy from the gas was off by 0.38 eV on average (70% of their mean size), and too low in 16. Against seven measured activation energies of eliminations from silanes, halodisilanes and germanes in the gas, r²SCAN+rVV10 with zero-point terms was off by 0.18 eV on average (8%), and missed our mark on the changes between like reactions (0.28 eV off, or about 100% of their mean size). On those molecules ωB97M-V (7%) and CCSD(T) (5%) met our marks. The highest step of one atom's removal didn't predict the measured activation energies of eight whole etches of Si and SiO₂, and missed our mark. Three of those, all by halogens or their atoms, had a stage for which no path to a stable product was found, and the other five were off by 0.8 eV on average (about 80%). These checks, and any counts of repeated searches, are from calculations in our DFT code, another code. The quickest 26 of 28 steps that were searched afresh in both codes had the same sort of outcome, though in one a search found only a part of the path. Their r²SCAN+rVV10 barriers and other energies differed by a mean 0.018 eV (under 2%), and by at most 0.05 eV but for two reaction energies (0.13 and 0.28 eV), whose searches probably found different products. The other 2 weren't compared. RPBE has no dispersion term, so can put a state that dispersion binds, as it does a large adsorbed molecule, far too high. The methods' agreement is therefore also counted without it. A value “on a cluster” is a hybrid's on the slab, corrected to the named method on a cluster that is cut from it, and so isn't independent of that hybrid's."]}, {"quantity": "the largest rise on the whole way from the reactants to the products, any desorption included, in eV", "methods_and_checks": ["Plane-wave PAW DFT on slabs in VASP 6.6.1, with no zero-point terms. A learned potential proposed the structures, r²SCAN+rVV10 converged them, and any other method is a single point on those. Where 17 saddles from the same search were set against experiments, mostly for small molecules on silicon and metals, r²SCAN+rVV10's energy from the gas was off by 0.38 eV on average (70% of their mean size), and too low in 16. Against seven measured activation energies of eliminations from silanes, halodisilanes and germanes in the gas, r²SCAN+rVV10 with zero-point terms was off by 0.18 eV on average (8%), and missed our mark on the changes between like reactions (0.28 eV off, or about 100% of their mean size). On those molecules ωB97M-V (7%) and CCSD(T) (5%) met our marks. The highest step of one atom's removal didn't predict the measured activation energies of eight whole etches of Si and SiO₂, and missed our mark. Three of those, all by halogens or their atoms, had a stage for which no path to a stable product was found, and the other five were off by 0.8 eV on average (about 80%). These checks, and any counts of repeated searches, are from calculations in our DFT code, another code. The quickest 26 of 28 steps that were searched afresh in both codes had the same sort of outcome, though in one a search found only a part of the path. Their r²SCAN+rVV10 barriers and other energies differed by a mean 0.018 eV (under 2%), and by at most 0.05 eV but for two reaction energies (0.13 and 0.28 eV), whose searches probably found different products. The other 2 weren't compared. RPBE has no dispersion term, so can put a state that dispersion binds, as it does a large adsorbed molecule, far too high. The methods' agreement is therefore also counted without it. A value “on a cluster” is a hybrid's on the slab, corrected to the named method on a cluster that is cut from it, and so isn't independent of that hybrid's."]}, {"quantity": "the saddle's energy from the gas, in eV", "methods_and_checks": ["Plane-wave PAW DFT on slabs in VASP 6.6.1, with no zero-point terms. A learned potential proposed the structures, r²SCAN+rVV10 converged them, and any other method is a single point on those. Where 17 saddles from the same search were set against experiments, mostly for small molecules on silicon and metals, r²SCAN+rVV10's energy from the gas was off by 0.38 eV on average (70% of their mean size), and too low in 16. Against seven measured activation energies of eliminations from silanes, halodisilanes and germanes in the gas, r²SCAN+rVV10 with zero-point terms was off by 0.18 eV on average (8%), and missed our mark on the changes between like reactions (0.28 eV off, or about 100% of their mean size). On those molecules ωB97M-V (7%) and CCSD(T) (5%) met our marks. The highest step of one atom's removal didn't predict the measured activation energies of eight whole etches of Si and SiO₂, and missed our mark. Three of those, all by halogens or their atoms, had a stage for which no path to a stable product was found, and the other five were off by 0.8 eV on average (about 80%). These checks, and any counts of repeated searches, are from calculations in our DFT code, another code. The quickest 26 of 28 steps that were searched afresh in both codes had the same sort of outcome, though in one a search found only a part of the path. Their r²SCAN+rVV10 barriers and other energies differed by a mean 0.018 eV (under 2%), and by at most 0.05 eV but for two reaction energies (0.13 and 0.28 eV), whose searches probably found different products. The other 2 weren't compared. RPBE has no dispersion term, so can put a state that dispersion binds, as it does a large adsorbed molecule, far too high. The methods' agreement is therefore also counted without it. A value “on a cluster” is a hybrid's on the slab, corrected to the named method on a cluster that is cut from it, and so isn't independent of that hybrid's."]}, {"quantity": "the adsorption energy, in eV", "methods_and_checks": ["Plane-wave PAW DFT on slabs in VASP 6.6.1, with no zero-point terms. A learned potential proposed the structures, r²SCAN+rVV10 converged them, and any other method is a single point on those. Where 17 saddles from the same search were set against experiments, mostly for small molecules on silicon and metals, r²SCAN+rVV10's energy from the gas was off by 0.38 eV on average (70% of their mean size), and too low in 16. Against seven measured activation energies of eliminations from silanes, halodisilanes and germanes in the gas, r²SCAN+rVV10 with zero-point terms was off by 0.18 eV on average (8%), and missed our mark on the changes between like reactions (0.28 eV off, or about 100% of their mean size). On those molecules ωB97M-V (7%) and CCSD(T) (5%) met our marks. The highest step of one atom's removal didn't predict the measured activation energies of eight whole etches of Si and SiO₂, and missed our mark. Three of those, all by halogens or their atoms, had a stage for which no path to a stable product was found, and the other five were off by 0.8 eV on average (about 80%). These checks, and any counts of repeated searches, are from calculations in our DFT code, another code. The quickest 26 of 28 steps that were searched afresh in both codes had the same sort of outcome, though in one a search found only a part of the path. Their r²SCAN+rVV10 barriers and other energies differed by a mean 0.018 eV (under 2%), and by at most 0.05 eV but for two reaction energies (0.13 and 0.28 eV), whose searches probably found different products. The other 2 weren't compared. RPBE has no dispersion term, so can put a state that dispersion binds, as it does a large adsorbed molecule, far too high. The methods' agreement is therefore also counted without it. A value “on a cluster” is a hybrid's on the slab, corrected to the named method on a cluster that is cut from it, and so isn't independent of that hybrid's."]}, {"quantity": "the reaction energy, in eV", "methods_and_checks": ["Plane-wave PAW DFT on slabs in VASP 6.6.1, with no zero-point terms. A learned potential proposed the structures, r²SCAN+rVV10 converged them, and any other method is a single point on those. Where 17 saddles from the same search were set against experiments, mostly for small molecules on silicon and metals, r²SCAN+rVV10's energy from the gas was off by 0.38 eV on average (70% of their mean size), and too low in 16. Against seven measured activation energies of eliminations from silanes, halodisilanes and germanes in the gas, r²SCAN+rVV10 with zero-point terms was off by 0.18 eV on average (8%), and missed our mark on the changes between like reactions (0.28 eV off, or about 100% of their mean size). On those molecules ωB97M-V (7%) and CCSD(T) (5%) met our marks. The highest step of one atom's removal didn't predict the measured activation energies of eight whole etches of Si and SiO₂, and missed our mark. Three of those, all by halogens or their atoms, had a stage for which no path to a stable product was found, and the other five were off by 0.8 eV on average (about 80%). These checks, and any counts of repeated searches, are from calculations in our DFT code, another code. The quickest 26 of 28 steps that were searched afresh in both codes had the same sort of outcome, though in one a search found only a part of the path. Their r²SCAN+rVV10 barriers and other energies differed by a mean 0.018 eV (under 2%), and by at most 0.05 eV but for two reaction energies (0.13 and 0.28 eV), whose searches probably found different products. The other 2 weren't compared. RPBE has no dispersion term, so can put a state that dispersion binds, as it does a large adsorbed molecule, far too high. The methods' agreement is therefore also counted without it. A value “on a cluster” is a hybrid's on the slab, corrected to the named method on a cluster that is cut from it, and so isn't independent of that hybrid's."], "members": [{"member": "to *Ge (a back bond)", "note": "Its own record lists a doubt. Its layer is crowded, and the value includes that strain or its relief. This value counts from a form of the surface 0.24 eV below the prepared one in r²SCAN+rVV10. In that form Si55's Cl and H have traded places, and the value includes their changing back. ", "r²SCAN+rVV10": 0.22, "HSE06-D3(BJ)": 0.34, "rev-vdW-DF2": 0.3, "RPBE": 0.92}, {"member": "to *Si (a back bond)", "note": "Its own record lists a doubt. Its layer is crowded, and the value includes that strain or its relief. This value counts from a form of the surface 0.24 eV below the prepared one in r²SCAN+rVV10. In that form Si55's Cl and H have traded places, and the value includes their changing back. ", "r²SCAN+rVV10": -0.18, "HSE06-D3(BJ)": -0.04, "rev-vdW-DF2": -0.16, "RPBE": 0.41}], "agreement": {"margin": 0.03, "all methods but RPBE": {"on_each_member's_sign": {"agree": 2, "disagree": 0}, "on_each_pair's_order": {"agree": 1, "disagree": 0}}, "all methods": {"on_each_member's_sign": {"agree": 1, "disagree": 1}, "on_each_pair's_order": {"agree": 1, "disagree": 0}}, "HSE06-D3(BJ) against r²SCAN+rVV10": {"on_each_member's_sign": {"agree": 2, "disagree": 0}, "on_each_pair's_order": {"agree": 1, "disagree": 0}, "mean_difference": 0.13, "mean_absolute_difference_as_percent_of_the_mean_size": 65.0, "mean_absolute_difference_in_changes_between_members_as_percent_of_their_mean_size": 5.0}, "rev-vdW-DF2 against r²SCAN+rVV10": {"on_each_member's_sign": {"agree": 2, "disagree": 0}, "on_each_pair's_order": {"agree": 1, "disagree": 0}, "mean_difference": 0.05, "mean_absolute_difference_as_percent_of_the_mean_size": 25.0, "mean_absolute_difference_in_changes_between_members_as_percent_of_their_mean_size": 15.0}, "RPBE against r²SCAN+rVV10": {"on_each_member's_sign": {"agree": 1, "disagree": 1}, "on_each_pair's_order": {"agree": 1, "disagree": 0}, "mean_difference": 0.645, "mean_absolute_difference_as_percent_of_the_mean_size": 322.5, "mean_absolute_difference_in_changes_between_members_as_percent_of_their_mean_size": 27.5}}}]}